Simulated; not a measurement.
{"title": "The residual resistivity of CuAl2 (θ phase) with Zr on sites of Al, 11.9 for each 100 of all its sites, which is 18% of its Al sites", "composition, at.%": {"Cu": 33.3, "Al": 54.8, "Zr": 11.9}, "the perfect crystal": "CuAl2 (θ phase), I4/mcm (140)", "series": ["The residual resistivity of CuAl2 (θ phase) with Zr on sites of Al", "The residual resistivity of CuAl2 (θ phase) with defects, about 12 for each 100 of all the crystal's sites", "The residual resistivity of aluminides with Zr on sites of Al, about 12 for each 100 of all the crystal's sites"], "method": "The Kubo–Greenwood formula, summed by our own script on the levels and velocities of plane-wave PAW DFT in VASP 6.6.1, in r²SCAN, PBEsol and LDA, all on structures that PBEsol relaxed at 400 eV on 2×2×2 k-points. Each method has one self-consistent run on each cell, on 8 other inequivalent k-points, at 400 eV, with a Gaussian smearing of 0.1 eV and the PBE PAW datasets Al, Cu and Zr_sv. The runs have no spin, and no moments were tried. A periodic cell conducts perfectly by itself, so each one's conductivity, as a mean over directions, was summed with an added scattering rate η of 0.1 to 0.5 eV (a Lorentzian's half width), and fitted to 1/(ρ + aη) + cη. The result is the cells' mean ρ, and the extrapolation is our own. The atoms are at rest, so it leaves out phonons, as well as grain boundaries, surfaces, spin–orbit coupling and localisation beyond the cell.", "structures found by": "Three supercells of different shapes each had 70 Cu and 140 Al sites. In each, 25 random Al atoms were replaced by Zr. Each cell was shaken and relaxed on the learned potential PET-MAD, and PBEsol then relaxed its atoms and its cell. The disorder is frozen in, and wasn't annealed. We didn't calculate whether the crystal would hold so much, or would hold it in this form, so a real film may instead have other defects, clusters or a second phase.", "our tests": "We compared about 680 of our results with about 3 defects for each 100 sites, in PBEsol, with the dilute limit by another method and program, which they needn't match exactly. In hosts with ample carriers, about 530 defects with no spin gave a median of 0.99 times that limit, with four fifths between 0.78 and 1.22 times, and all between 0.3 and 2.5. Another 70 weak scatterers, whose limit is under 5 µΩ·cm, gave 0.8 to 2.3 times, and 34 that were run with spin 0.2 to 1.9. In semimetals and other hosts with few carriers, 46 gave 0.1 to 3.3 times. That leaves out the cases that we call unresolved and ten whose guests lay in another place, and no larger amount was compared. The functionals share these errors, so their spread is no bound on them.", "lab check": "This method narrowly passed its lab check on crystals. r²SCAN (or PBEsol, for three with moments) was off by a factor of 1.32 on average, where our limit for passing is 1.35, against the measured residual resistivities of 21 crystals with 2 to 26% of vacancies or solutes. It gave 0.6 to 1.3 times the measured value, but 3.5 times for one nitride whose perfect crystal is unstable. It put in the right order all ten pairs that differ only in amount, and whose measured values differ by over 20%. None had interstitials or exchanged atoms, and none was of NiAl, TiN, Ru, Mo, Rh or Ir.", "doubts": ["Some of these results are doubtful; see the notes after them."], "results": {"r²SCAN": {"the residual resistivity, in µΩ·cm": 116, "the same from each cell alone, µΩ·cm": [114, 119, 114], "the same from η of 0.2 to 0.6 eV, µΩ·cm": 117, "the same for the perfect crystal, which should give zero, µΩ·cm": 0.8, "states at the Fermi level, per eV and atom": 0.38, "the perfect crystal's states there": 0.29}, "PBEsol": {"the residual resistivity, in µΩ·cm": 112, "the same from each cell alone, µΩ·cm": [111, 114, 110], "the same from η of 0.2 to 0.6 eV, µΩ·cm": 113, "the same for the perfect crystal, which should give zero, µΩ·cm": 0.7, "states at the Fermi level, per eV and atom": 0.42, "the perfect crystal's states there": 0.31}, "LDA": {"the residual resistivity, in µΩ·cm": 111, "the same from each cell alone, µΩ·cm": [111, 113, 109], "the same from η of 0.2 to 0.6 eV, µΩ·cm": 112, "the same for the perfect crystal, which should give zero, µΩ·cm": 0.7, "states at the Fermi level, per eV and atom": 0.42, "the perfect crystal's states there": 0.31}}, "the methods' range, as % of their mean": 4, "the resistivity over the number of defects for each 100 of all the sites, µΩ·cm": {"r²SCAN": 9.7, "PBEsol": 9.4, "LDA": 9.3}, "each element's rough share of the states at the Fermi level within the atoms' spheres, in r²SCAN, %": {"Cu": 38, "Al": 20, "Zr": 41}, "the relaxed cells, in PBEsol": {"density, g/cm³": 5.11, "the perfect crystal's density, g/cm³": 4.49, "swelling over the perfect crystal with as many sites, % by volume (unsure by 0.5 points or more)": 4.9, "the largest principal strain of any cell against the perfect crystal, at equal volumes, % (unsure by up to 2 points)": 2.3, "rms move of the atoms from their sites, Å": 0.32, "shortest and typical distance from an atom of the first element to the nearest of the second, Å": {"Zr–Zr": [2.82, 3.19], "Zr–Cu": [2.58, 2.72], "Zr–Al": [2.71, 2.83], "Cu–Cu": [2.33, 2.44], "Cu–Al": [2.32, 2.47], "Al–Al": [2.49, 2.73]}}, "the first cell": {"vectors, Å": [[-12.05, -5.816, 4.934], [-6.263, 12.093, -4.96], [-2.937, -9.01, -12.497]], "atoms, Å": [["Al", -16.9, -1.72, -9.94], ["Al", -16.84, -7.48, -7.42], ["Al", -16.0, -4.64, -10.07], ["Al", -17.14, -3.86, -7.63], ["Al", -13.56, 1.79, -12.56], ["Al", -13.26, -4.4, -9.56], ["Al", -12.88, -1.88, -12.66], ["Al", -14.14, -0.57, -9.84], ["Al", -10.07, -0.9, -12.47], ["Al", -10.09, 1.1, -15.05], ["Al", -10.95, 2.27, -12.35], ["Al", -12.9, -9.74, -5.01], ["Al", -13.46, -8.05, -7.46], ["Al", -14.28, -6.84, -4.94], ["Al", -9.87, -6.89, -7.52], ["Al", -10.19, -5.08, -9.84], ["Al", -11.22, -3.78, -7.5], ["Al", -7.99, 1.04, -12.55], ["Al", -7.21, -4.06, -9.98], ["Al", -7.33, -2.09, -12.43], ["Al", -8.27, -1.09, -9.98], ["Al", -8.07, -5.0, -7.46], ["Al", -13.0, 2.39, -9.86], ["Al", -6.7, -7.79, -7.29], ["Al", -7.98, -6.71, -4.93], ["Al", -5.25, -2.2, -9.75], ["Al", -4.14, -5.2, -10.01], ["Al", -5.06, -3.91, -7.42], ["Al", -10.83, -7.94, -5.02], ["Al", -16.09, -0.66, -7.5], ["Al", -16.09, 1.32, -10.0], ["Al", -17.2, 2.42, -7.59], ["Al", -14.21, 1.27, -7.5], ["Al", -12.95, -1.65, -7.4], ["Al", -10.97, 4.23, -9.93], ["Al", -10.03, 1.0, -9.97], ["Al", -10.91, 2.25, -7.55], ["Al", -13.64, -10.6, -2.33], ["Al", -6.96, 2.06, -10.12], ["Al", -8.1, 5.24, -10.13], ["Al", -9.98, -6.72, -2.76], ["Al", -10.18, -4.94, -5.15], ["Al", -11.48, -3.98, -2.99], ["Al", -8.1, 1.04, -7.56], ["Al", -6.98, -3.87, -5.04], ["Al", -7.12, -2.11, -7.57], ["Al", -8.26, -0.97, -5.17], ["Al", -17.34, -1.64, -5.0], ["Al", -4.09, -0.97, -7.53], ["Al", -16.2, -4.84, -4.93], ["Al", -4.96, -2.01, -5.05], ["Al", -10.04, 5.22, -7.51], ["Al", -3.8, -4.96, -5.01], ["Al", -4.86, -3.9, -2.62], ["Al", -14.24, -4.83, -2.69], ["Al", -13.08, -7.89, -2.67], ["Al", -2.13, -0.78, -5.06], ["Al", -10.05, -6.76, -0.02], ["Al", -16.24, -0.7, -2.6], ["Al", -16.2, 1.53, -4.95], ["Al", -17.24, 2.57, -2.48], ["Al", -7.91, -4.89, -2.63], ["Al", -13.3, 2.21, -4.96], ["Al", -12.9, 4.15, -7.52], ["Al", -13.71, 4.83, -5.01], ["Al", -14.26, 1.18, -2.58], ["Al", -13.24, -3.86, -0.18], ["Al", -13.26, -1.85, -2.82], ["Al", -14.37, -0.74, -0.17], ["Al", -10.65, -1.68, -2.17], ["Al", -10.03, 1.06, -5.18], ["Al", -11.22, 2.31, -2.39], ["Al", -8.17, 7.32, -7.6], ["Al", -7.09, 1.83, -4.87], ["Al", -7.21, 4.65, -7.51], ["Al", -8.24, 5.04, -4.77], ["Al", -11.39, -1.77, 0.36], ["Al", -16.03, 5.54, -2.29], ["Al", -10.6, -4.16, -0.39], ["Al", -11.15, -3.62, 2.55], ["Al", -8.01, -4.76, 0.05], ["Al", -6.92, -2.14, -2.77], ["Al", -8.43, -0.79, 0.13], ["Al", -4.22, -1.1, -2.43], ["Al", -4.17, 1.05, -5.33], ["Al", -4.84, 1.56, -2.81], ["Al", -2.12, 0.98, -2.51], ["Al", -7.31, 8.16, -4.82], ["Al", -0.9, -1.95, -2.45], ["Al", -1.84, -0.92, -0.02], ["Al", -13.9, 7.46, -2.31], ["Al", -13.25, 2.12, -0.16], ["Al", -12.99, 4.35, -2.41], ["Al", -10.0, 5.04, -2.43], ["Al", -10.08, 7.04, -5.06], ["Al", -11.16, 8.22, -2.5], ["Al", -10.32, 1.07, 0.08], ["Al", -14.29, -6.86, -10.08], ["Al", -8.19, 7.2, -2.43], ["Al", -7.15, 1.89, -0.04], ["Al", -11.2, -4.1, -12.49], ["Al", -4.29, 5.18, -2.52], ["Al", -16.22, 1.32, -0.08], ["Al", -10.8, -7.98, -9.99], ["Al", -10.15, -10.81, -9.91], ["Al", -8.19, -5.1, -12.41], ["Al", -7.42, -10.27, -10.41], ["Al", -8.1, -6.92, -10.06], ["Al", -17.4, -7.83, -10.15], ["Al", -13.24, -1.81, 2.49], ["Al", -5.35, -4.14, -12.49], ["Al", -13.82, -10.84, -7.34], ["Al", -18.98, -3.65, -10.03], ["Al", -19.5, -1.69, -12.45], ["Al", -14.11, -12.75, -5.02], ["Cu", -17.89, -5.81, -8.79], ["Cu", -6.16, -0.11, -11.19], ["Cu", -14.76, -2.62, -11.07], ["Cu", -14.84, -2.77, -8.61], ["Cu", -12.1, 0.33, -13.83], ["Cu", -12.13, 0.24, -11.33], ["Cu", -15.32, -8.95, -6.18], ["Cu", -15.08, -9.01, -3.78], ["Cu", -12.13, -6.44, -8.68], ["Cu", -12.1, -6.2, -6.36], ["Cu", -9.23, -3.11, -11.19], ["Cu", -9.15, -3.12, -8.74], ["Cu", -8.73, -8.82, -6.2], ["Cu", -15.06, 3.32, -8.67], ["Cu", -6.11, -5.89, -8.68], ["Cu", -5.97, -5.81, -6.15], ["Cu", -18.07, 0.4, -8.77], ["Cu", -18.01, 0.45, -6.22], ["Cu", -15.49, -2.75, -6.31], ["Cu", -15.34, -2.78, -3.85], ["Cu", -12.15, 0.36, -8.8], ["Cu", -12.14, 0.49, -6.27], ["Cu", -9.01, 3.0, -11.15], ["Cu", -8.85, 3.18, -8.74], ["Cu", -12.14, -6.06, -3.91], ["Cu", -12.04, -5.94, -1.39], ["Cu", -9.02, -3.06, -6.25], ["Cu", -9.05, -2.97, -3.72], ["Cu", -6.18, -0.06, -8.79], ["Cu", -6.16, -0.13, -6.35], ["Cu", -5.86, -5.87, -3.76], ["Cu", -12.2, 6.35, -6.28], ["Cu", -2.96, -2.92, -6.25], ["Cu", -2.86, -2.82, -3.79], ["Cu", -18.22, 0.66, -3.83], ["Cu", -6.21, 6.43, -6.22], ["Cu", -15.34, 3.45, -6.28], ["Cu", -15.27, 3.45, -3.74], ["Cu", -15.11, -2.79, -1.43], ["Cu", -3.03, 3.02, -3.86], ["Cu", -12.06, 0.37, -3.68], ["Cu", -12.21, 0.05, -1.3], ["Cu", -8.72, 3.12, -6.29], ["Cu", -9.05, 2.87, -3.7], ["Cu", -12.04, -5.78, 1.09], ["Cu", -12.04, -5.71, 3.5], ["Cu", -8.67, -2.82, -1.24], ["Cu", -9.1, -2.9, 1.27], ["Cu", -6.18, -0.19, -3.91], ["Cu", -6.36, -0.1, -1.42], ["Cu", -9.27, 9.2, -6.21], ["Cu", -9.32, 9.15, -3.81], ["Cu", -15.07, 3.29, -1.35], ["Cu", -17.94, -5.67, -11.32], ["Cu", -12.16, 6.38, -3.83], ["Cu", -11.96, 6.32, -1.26], ["Cu", -12.48, 0.22, 1.22], ["Cu", -15.43, -8.76, -8.78], ["Cu", -9.12, 2.87, -1.17], ["Cu", -12.05, -6.11, -11.13], ["Cu", -6.35, 6.07, -3.68], ["Cu", -9.26, -3.03, -13.65], ["Cu", -11.92, -11.98, -8.66], ["Cu", -18.12, 0.09, -11.16], ["Cu", -6.26, -0.08, 1.07], ["Cu", -8.76, -8.87, -8.76], ["Cu", -3.38, 3.12, -1.43], ["Cu", -6.2, -6.01, -11.2], ["Cu", -9.26, 3.16, -16.11], ["Cu", -9.04, 3.02, -13.71], ["Zr", -5.42, -8.39, -9.83], ["Zr", -14.92, -5.57, -7.44], ["Zr", -11.58, -2.2, -10.1], ["Zr", -3.74, -6.75, -7.5], ["Zr", -13.32, -3.94, -5.4], ["Zr", -14.39, -0.53, -5.07], ["Zr", -10.05, -0.86, -7.64], ["Zr", -18.92, -1.78, -7.58], ["Zr", -11.19, -1.85, -4.99], ["Zr", -5.62, 2.35, -7.52], ["Zr", -18.47, 3.27, -5.1], ["Zr", -11.05, 4.04, -5.06], ["Zr", -8.84, 0.36, -2.59], ["Zr", -5.28, 4.06, -5.06], ["Zr", -17.19, -3.23, -12.46], ["Zr", -5.87, -2.73, -0.08], ["Zr", -14.17, -4.87, -12.4], ["Zr", -13.12, -9.7, -9.87], ["Zr", -6.74, 3.54, -2.35], ["Zr", -17.29, 4.26, -0.02], ["Zr", -8.12, -0.88, -14.92], ["Zr", -15.5, -0.22, -12.42], ["Zr", -11.14, -9.51, -7.43], ["Zr", -4.05, 0.8, -0.16], ["Zr", -3.99, -6.82, -12.52]]}, "notes_on_the_results": {"doubts": ["In the relaxation up to 18 of a cell's atoms on sites moved by over 0.6 Å, so many of its defects may have changed their form, and the name says only how they began."]}, "run_times": ["relaxations with the learned potential PET-MAD, and not DFT, 4 runs (210 atoms): 43 to 70 s each on 4 vCPUs (AMD EPYC, Intel Xeon).", "PBEsol relaxation, in VASP, 8 runs (210 atoms): 405 to 9,314 s each on 32 vCPUs (AMD EPYC, Intel Xeon).", "r²SCAN single point with optical matrix elements, in VASP, 6 runs (210 atoms): 1,344 to 6,324 s each on 32 vCPUs (AMD EPYC, Intel Xeon).", "PBEsol single point with optical matrix elements, in VASP, 6 runs (210 atoms): 1,406 to 3,587 s each on 32 vCPUs (AMD EPYC, Intel Xeon).", "LDA single point with optical matrix elements, in VASP, 6 runs (210 atoms): 1,351 to 3,086 s each on 32 vCPUs (AMD EPYC, Intel Xeon)."]}